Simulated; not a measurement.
{"formula": "BaZn2Sn2", "space_group": "P4/nmm", "property": "surface energy and work function", "of": {"face": "(1 0 0)", "termination": "BaZn2Sn2, with BaZn2Sn2 at 2.38 Å beneath it as cut"}, "method": {"name": "r²SCAN on a slab", "program": "dft", "known_error": "In our r²SCAN tests, work functions were 0.2 eV too low on average and up to 0.7 (37 faces of 16 crystals), and five elements' mean surface energies within 21% of measurement; compounds' are untested."}, "notes": ["The surface stress is rough: in our test on one face of a metal, it went from 0.8 to 1.9 N/m with the mesh and the thickness.", "The cut breaks 11.2 Ba–Sn (3.61 to 3.76 Å), 11.2 Ba–Zn (3.62 to 3.65 Å), 7.4 Zn–Sn (2.78 to 2.82 Å) and 3.7 Sn–Sn (3.37 Å) bonds per nm², for the two new faces together.", "The slab is bare and stoichiometric. A learned potential (PET-OMat) chose its cut and starting positions, from which r²SCAN relaxed it. A reconstruction may have been missed, and no other thickness was tried.", "The values leave out spin–orbit coupling."], "structure": {"origin_choice": 2, "cell": {"a": 4.765, "c": 11.27}, "sites": [["Ba", "2c", 0.25, 0.25, 0.2421], ["Zn", "2a", 0.75, 0.25, 0], ["Zn", "2c", 0.25, 0.25, 0.6346], ["Sn", "2b", 0.75, 0.25, 0.5], ["Sn", "2c", 0.25, 0.25, 0.8723]], "relaxed_in": "r²SCAN", "starting_structure": "a measured one from the Crystallography Open Database", "slab": {"atoms": 30, "thickness_A": 14.3, "surface_cell": {"a": 4.77, "b": 11.27, "gamma": 90.0}}}, "values": {"surface_energy_J_per_m2": 0.65, "work_function_eV": 3.54, "tensile_surface_stress_averaged_over_directions_N_per_m": 1.0, "outer_atoms_move_out_from_slab_middle_A": {"Ba": -0.04, "Zn": -0.06, "Sn": 0.05}}, "ground_state": {"method": "r²SCAN", "program": "dft", "energy_above_hull_meV_per_atom": 0, "magnetic_order": "none"}, "run_times": {"this_property": ["The learned potential PET-OMat, first guess at the structure, which DFT may not use (10 atoms): 12 s on 4 vCPUs (Intel Xeon).", "The learned potential PET-OMat, screening and relaxations of candidate slabs, 3 runs (at most 112 atoms): from 28 s (1 face) to 6.2 min (13 faces) on 16 vCPUs, summing to 7.2 min.", "r²SCAN relaxation in a fixed cell, 4 runs (cell with vacuum): from 15 s (10 atoms, 64 k-points, 4 steps) to 77 s (40 atoms, 18 k-points, 6 steps) on 16 vCPUs (AMD EPYC), summing to 2.9 min.", "r²SCAN single point, 7 runs: from 14 s (10 atoms, 864 k-points) to 64 s (40 atoms, 45 k-points, cell with vacuum) on 16 vCPUs (AMD EPYC), summing to 4.5 min.", "r²SCAN single point (10 atoms, 144 k-points, cell with vacuum): 34 s on 4 vCPUs (AMD EPYC).", "Together these used 3.9 vCPU-hours.", "These runs were for 4 cuts of its faces together."]}}